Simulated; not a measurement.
{"molecule": "Rh(SiH3)", "what": "How (silyl)rhodium ionises, takes up an electron and breaks into ions, in the gas", "formula": "H3RhSi", "ligands": {"SiH3": "silyl"}, "about": "Each species is calculated as one molecule in vacuum, in its lowest form found. Molecules are chosen to fill series, and some have never been made.", "series": ["The ions of M(SiH3), in the gas", "The ions of RhX, in the gas", "The ions of Rh(SiH3)(CO)ₙ, in the gas", "Ions by the loss of SiH3 from M(SiH3), in the gas", "Ions by the loss of X from RhX, in the gas", "Ions by the loss of SiH3 from Rh(SiH3)(CO)ₙ, in the gas"], "method": {"program": "PySCF 2.15.1, with density fitting. Our own code converges most of its orbitals, by direct minimisation, moves the atoms, and does some of its sums in a faster order.", "structures": "Relaxed in ωB97X-D3(BJ) and def2-TZVP (def2-SVP on C and H past 12 atoms), with core potentials beyond Kr, and with diffuse s and p functions for an anion. Differences of its forces gave the harmonic vibrations. Hirshfeld's charges and spins rest on spherical, spin-restricted Hartree–Fock atoms in their ground configurations, with fractional fillings.", "search": "A neutral's shapes, conformers and spins were searched with the learned potential OrbMol-v2, and then with DFT. Each ion was relaxed in its likely spins, first in def2-SVP, from the neutral's structure, from forms that the potential proposed and, with up to 8 atoms, from stretched and bent ones. It's the lowest form that any start reached, even if its bonds changed. Other isomers weren't searched for, and may lie lower.", "energies": "Differences of single points on those structures, with all electrons and scalar relativity (X2C), in x2c-TZVPPall with diffuse s, p and d functions (on H, x2c-TZVPall with a diffuse s). Each electronic state is the lowest found in ωB97X-D3(BJ), and the other methods start from it. Open shells are unrestricted, and so is a singlet where that was found to lower it. The main method is ωB97M-V, whose VV10 term is added after convergence, and B2GP-PLYP is a double hybrid. Each species has the spin that is lowest in ωB97M-V, unless all three other functionals put another lower. PBE0, and r²SCAN more so, tend to spread a hole or an extra electron too widely, which makes such ions too stable. An anion counts only if it holds its electron, in ωB97M-V and at its own structure, since the energy of one that doesn't depends on the basis.", "CCSD(T)": "On BHandHLYP's determinant of the same state, in x2c-QZVPPall with diffuse s to f functions (on H, x2c-TZVPPall with diffuse s and p). The empty orbitals are cut to the natural ones with fillings over about 10⁻⁴, and MP2 adds the rest. The valence is correlated, with the outer core of groups 1 to 12 and the filled d shell of groups 13 and 14. It isn't extrapolated to a complete basis.", "shared_terms": "Every method's value includes the same spin–orbit shift, from two-component X2C with Boettger's screening, in a split-valence basis, with 30% exact and 70% non-collinear Slater exchange, whose spin part is scaled where a transition metal's spin would otherwise change. In tests that scaling itself lowered a state by up to 0.14 eV (2% of an ionisation energy), and which states had it isn't recorded. The shift can also miss much of a degenerate level's lowering, which matters most in small radicals of heavy metals. Adiabatic values and thresholds are for 0 K, with the same unscaled zero-point energies. Vertical ones have none. An affinity is positive where the anion lies below the neutral.", "neutrals_whose_search_was_refined_in_PBE0-D3(BJ)_in_dft": ["SiH3"]}, "checks_against_measurements": ["On 24 measured vertical ionisation energies of transition metals' compounds (d⁰ and d¹⁰ halides and oxides, metallocenes and two carbonyls), ωB97M-V is off by a mean of 0.22 eV (2.3%), which passes the limit of 5% that was set beforehand, as do its trends. It had no case like this one, so this counts as unchecked.", "On 23 measured adiabatic ionisation energies of transition metals' compounds (small oxides, carbonyls, Cp compounds and three monofluorides), ωB97M-V is off by a mean of 0.22 eV (2.9%), which passes the limit of 5% that was set beforehand, as do its trends. It had no case like this one, so this counts as unchecked.", "On 36 measured adiabatic electron affinities of transition metals' compounds (mostly oxides and carbonyls, with only two halides), ωB97M-V is off by a mean of 0.20 eV (9.8%), which passes the limit of 12% that was set beforehand, as do its trends. It had no case like this one, so this counts as unchecked.", "On 14 measured vertical detachment energies (two thirds of them of metal halides' closed-shell anions), ωB97M-V is off by a mean of 0.13 eV (2.7%), but that is too few to judge. It gave no value for 1 more. Its mean signed error is -2.0%, and its largest is 0.22 eV. Its differences between related molecules are 17% off, and 5 of the 5 that are clearly not zero have the right sign. The other methods' mean errors are PBE0-D3(BJ) 11.1% on 14, r²SCAN-D4 15.0% on 14, B2GP-PLYP-D3(BJ) 5.4% on 14, CCSD(T) 1.2% on 14.", "On 16 measured thresholds of dissociative ionisation (of halomethanes, three hydrides and three carbonyls), ωB97M-V is off by a mean of 0.25 eV (2.1%), which passes the limit of 3% that was set beforehand, as do its trends. It had no case like this one, so this counts as unchecked.", "Vertical affinities and the other thresholds have no check of their own."], "check_of_the_search": "120 of these molecules, of up to 25 atoms, were drawn at random and calculated again from other starts, with twice the search. Of 63 main-group ones, 59 kept their ionisation energies and adiabatic affinity within 0.05 eV (about 0.5% of an ionisation energy), and in 1 a value changed by over 0.2 eV or only one search found the ion. Of 57 with a transition metal, 54 kept their ionisation energies and adiabatic affinity within 0.05 eV (about 0.5% of an ionisation energy), and in none a value changed by over 0.2 eV or only one search found the ion.", "check_in_a_second_code": "Psi4 1.11 repeated ωB97M-V's single points for 56 small molecules drawn at random, from its own first guess and with no search for the electronic state. Of 99 adiabatic ionisation energies and affinities, 88 agree within 0.02 eV (about 0.2% of an ionisation energy, or 1% of an affinity), and 9 differ by over 0.1 eV. In 8 of those Psi4's total energies are the higher, as they would be if it stopped in a higher state. The median difference is 0.3 meV. ", "doubts": ["One determinant may give only part of the spin–orbit lowering of the free Rh, so thresholds that produce it may be too high.", "One determinant may give only part of the spin–orbit lowering of the free Rh⁺, so thresholds that produce it may be too high.", "One determinant may give only part of the spin–orbit lowering of the free Rh⁻, so thresholds that produce it may be too high.", "Some of these results are doubtful; see the notes after them."], "ionisation": {"vertical_ionisation_energy": {"eV": {"ωB97M-V": 8.12, "PBE0-D3(BJ)": 8.36, "r²SCAN-D4": 8.47, "B2GP-PLYP-D3(BJ)": 8.41, "CCSD(T)": 8.36}, "agreement": "They agree on its sign, and span 0.35 eV (4% of ωB97M-V's).", "of_which_eV": {"spin–orbit": 0.0}}, "adiabatic_ionisation_energy": {"the_ion_is": "rearranged", "eV": {"ωB97M-V": 7.19, "PBE0-D3(BJ)": 7.37, "r²SCAN-D4": 7.32, "B2GP-PLYP-D3(BJ)": 7.22, "CCSD(T)": 7.24}, "agreement": "They agree on its sign, and span 0.18 eV (3% of ωB97M-V's).", "of_which_eV": {"zero-point": -0.02, "spin–orbit": 0.04}}, "the_ion's_relaxation_from_the_neutral's_structure_in_ωB97M-V_eV": -0.95, "the_orbital_that_is_emptied_in_ωB97M-V": {"percent_on": {"Si 3p": 37, "Rh 5s": 34, "Rh 4d": 18, "beyond the free atoms' filled and partly filled shells": 4}, "rms_radius_Å": 1.8, "without_that_electron_it_is_a": "doublet"}, "notes": ["Rh(SiH3)⁺ has 1 new Rh–H contact at a bonding distance (1.59 Å).", "A spectrum is unlikely to show the adiabatic value, since that form is so unlike the neutral, and a barrier may lie between them.", "In the search's def2-SVP, the lowest form with the neutral's bonds is a doublet 0.7 eV higher, which may not be a minimum."]}, "attachment": {"vertical_electron_affinity": {"eV": {"ωB97M-V": 1.27, "PBE0-D3(BJ)": 1.23, "r²SCAN-D4": 1.33, "B2GP-PLYP-D3(BJ)": 1.06, "CCSD(T)": 1.45}, "agreement": "They agree on its sign, and span 0.39 eV (31% of ωB97M-V's).", "of_which_eV": {"spin–orbit": 0.01}}, "adiabatic_electron_affinity": {"eV": {"ωB97M-V": 1.4, "PBE0-D3(BJ)": 1.35, "r²SCAN-D4": 1.46, "B2GP-PLYP-D3(BJ)": 1.31, "CCSD(T)": 1.58}, "agreement": "They agree on its sign, and span 0.27 eV (19% of ωB97M-V's).", "of_which_eV": {"zero-point": 0.02, "spin–orbit": 0.01}}, "anion's_vertical_detachment_energy": {"eV": {"ωB97M-V": 1.5, "PBE0-D3(BJ)": 1.45, "r²SCAN-D4": 1.54, "B2GP-PLYP-D3(BJ)": 1.41, "CCSD(T)": 1.68}, "agreement": "They agree on its sign, and span 0.27 eV (18% of ωB97M-V's).", "of_which_eV": {"spin–orbit": 0.01}}, "the_ion's_relaxation_from_the_neutral's_structure_in_ωB97M-V_eV": -0.1, "the_extra_electron's_orbital_in_the_relaxed_anion_in_ωB97M-V": {"percent_on": {"Rh 5s": 45, "Rh 4d": 41, "Si 3p": 13}, "rms_radius_Å": 1.9, "without_that_electron_it_is_a": "triplet"}}, "breaking": {"a_threshold_is": "The least energy that an electron has to bring, for two parts at rest in their lowest forms. An ion can appear later than that, since no barrier or rate of breaking is calculated, and attachment happens only at the molecule's resonances, which aren't calculated either. A negative threshold means that the step gives out energy. To break a bond into neutrals or an ion pair, an electron usually has to excite the molecule first, which can take several eV more than the energy given. Only the breaks that are listed were calculated, and another, such as one within a ligand or the loss of H2 or HX, may need less.", "breaks": [{"parts": [{"species": "Rh", "name": "rhodium atom", "spins": {"Rh": "quartet", "Rh⁺": "triplet", "Rh⁻": "triplet"}, "in_ωB97M-V_eV": {"adiabatic ionisation energy": 7.11, "adiabatic electron affinity": 1.0}}, {"species": "SiH3", "name": "silyl radical", "spins": {"SiH3": "doublet", "SiH3⁺": "singlet", "SiH3⁻": "singlet"}, "in_ωB97M-V_eV": {"adiabatic ionisation energy": 7.97, "adiabatic electron affinity": 1.45}}], "thresholds": [{"bond dissociation energy at 0 K": "Rh(SiH3) → Rh + SiH3", "eV": {"ωB97M-V": 2.92, "PBE0-D3(BJ)": 2.79, "r²SCAN-D4": 2.86, "B2GP-PLYP-D3(BJ)": 2.83, "CCSD(T)": 2.85}, "agreement": "They agree on its sign, and span 0.13 eV (4% of ωB97M-V's).", "of_which_eV": {"zero-point": -0.07, "spin–orbit": -0.01}}, {"dissociative ionisation": "e⁻ + Rh(SiH3) → Rh⁺ + SiH3 + 2 e⁻", "eV": {"ωB97M-V": 10.02, "PBE0-D3(BJ)": 10.31, "r²SCAN-D4": 10.57, "B2GP-PLYP-D3(BJ)": 10.23, "CCSD(T)": 10.28}, "agreement": "They agree on its sign, and span 0.55 eV (5% of ωB97M-V's).", "of_which_eV": {"zero-point": -0.07, "spin–orbit": -0.01}, "dissociation_energy_of_Rh(SiH3)⁺_into_these_in_ωB97M-V_eV": 2.83}, {"dissociative ionisation": "e⁻ + Rh(SiH3) → Rh + SiH3⁺ + 2 e⁻", "eV": {"ωB97M-V": 10.89, "PBE0-D3(BJ)": 11.01, "r²SCAN-D4": 11.2, "B2GP-PLYP-D3(BJ)": 10.85, "CCSD(T)": 10.94}, "agreement": "They agree on its sign, and span 0.35 eV (3% of ωB97M-V's).", "of_which_eV": {"zero-point": -0.04, "spin–orbit": -0.01}, "dissociation_energy_of_Rh(SiH3)⁺_into_these_in_ωB97M-V_eV": 3.7}, {"dissociative attachment": "e⁻ + Rh(SiH3) → Rh⁻ + SiH3", "eV": {"ωB97M-V": 1.91, "PBE0-D3(BJ)": 1.88, "r²SCAN-D4": 1.85, "B2GP-PLYP-D3(BJ)": 1.86, "CCSD(T)": 1.71}, "agreement": "They agree on its sign, and span 0.20 eV (10% of ωB97M-V's).", "of_which_eV": {"zero-point": -0.07, "spin–orbit": -0.02}, "dissociation_energy_of_Rh(SiH3)⁻_into_these_in_ωB97M-V_eV": 3.32}, {"dissociative attachment": "e⁻ + Rh(SiH3) → Rh + SiH3⁻", "eV": {"ωB97M-V": 1.47, "PBE0-D3(BJ)": 1.47, "r²SCAN-D4": 1.59, "B2GP-PLYP-D3(BJ)": 1.59, "CCSD(T)": 1.47}, "agreement": "They agree on its sign, and span 0.12 eV (8% of ωB97M-V's).", "of_which_eV": {"zero-point": -0.12, "spin–orbit": -0.01}, "dissociation_energy_of_Rh(SiH3)⁻_into_these_in_ωB97M-V_eV": 2.87}, {"ion pair": "e⁻ + Rh(SiH3) → Rh⁺ + SiH3⁻ + e⁻", "eV": {"ωB97M-V": 8.58, "PBE0-D3(BJ)": 9.0, "r²SCAN-D4": 9.3, "B2GP-PLYP-D3(BJ)": 8.99, "CCSD(T)": 8.91}, "agreement": "They agree on its sign, and span 0.72 eV (8% of ωB97M-V's).", "of_which_eV": {"zero-point": -0.12, "spin–orbit": -0.01}}]}], "notes": ["In ωB97M-V the lowest dissociative ionisation here is e⁻ + Rh(SiH3) → Rh⁺ + SiH3 + 2 e⁻, at 10.02 eV. It's the lowest in the other methods too.", "In ωB97M-V the lowest dissociative attachment here is e⁻ + Rh(SiH3) → Rh + SiH3⁻, at 1.47 eV. It's the lowest in the other methods too."]}, "structures": [{"species": "Rh(SiH3)", "spin": "triplet", "⟨S²⟩_in_ωB97M-V": 2.0, "spins_relaxed": ["singlet", "triplet", "quintet"], "electronic_energies_of_other_low_spins_over_this_one_eV": {"singlet": {"ωB97M-V": 0.18, "PBE0-D3(BJ)": 0.25, "r²SCAN-D4": 0.27, "B2GP-PLYP-D3(BJ)": 0.27, "note": "This is a mixture of spins (⟨S²⟩ is 0.79 in ωB97M-V), so the pure singlet's gap may differ much."}}, "starts_relaxed": {"by the learned potential": 42, "by DFT": 16}, "in_ωB97X-D3(BJ)": {"parts": [{"part": "Rh", "count": 1, "Hirshfeld_charge_e": 0.2, "Hirshfeld_spin": 1.89}, {"part": "SiH3", "count": 1, "distances_Å": {"Rh–Si": 2.31}, "Hirshfeld_charge_e": -0.2, "Hirshfeld_spin": 0.11}], "zero_point_energy_eV": 0.654, "harmonic_wavenumbers_cm⁻¹": "331 398 438 904 956 961 2183 2185 2188", "atoms_Å": "Rh 0.000 0.000 0.000; Si 0.932 -0.709 1.991; H 1.358 0.432 2.857; H -0.008 -1.527 2.814; H 2.149 -1.552 1.787"}}, {"species": "Rh(SiH3)⁺", "spin": "doublet", "⟨S²⟩_in_ωB97M-V": 0.76, "spins_relaxed": ["doublet", "quartet"], "starts_relaxed": {"by the learned potential": 18, "by DFT": 4}, "in_ωB97X-D3(BJ)": {"parts": [{"part": "Rh", "count": 1, "Hirshfeld_charge_e": 0.53, "Hirshfeld_spin": 0.98}, {"part": "SiH3", "count": 1, "distances_Å": {"Rh–Si": 2.161}, "Hirshfeld_charge_e": 0.47, "Hirshfeld_spin": 0.02}], "zero_point_energy_eV": 0.634, "harmonic_wavenumbers_cm⁻¹": "336 447 501 651 759 977 1985 2275 2298", "atoms_Å": "Rh 0.000 0.000 0.000; Si 0.876 1.845 -0.705; H 0.967 -0.026 -1.259; H 0.254 2.711 -1.726; H 2.179 2.363 -0.241"}}, {"species": "Rh(SiH3)⁻", "spin": "doublet", "⟨S²⟩_in_ωB97M-V": 0.76, "spins_relaxed": ["doublet", "quartet"], "starts_relaxed": {"by the learned potential": 14, "by DFT": 4}, "in_ωB97X-D3(BJ)": {"parts": [{"part": "Rh", "count": 1, "Hirshfeld_charge_e": -0.45, "Hirshfeld_spin": 1.0}, {"part": "SiH3", "count": 1, "distances_Å": {"Rh–Si": 2.234}, "Hirshfeld_charge_e": -0.55, "Hirshfeld_spin": 0.0}], "zero_point_energy_eV": 0.629, "harmonic_wavenumbers_cm⁻¹": "370 441 456 908 964 968 2002 2004 2038", "atoms_Å": "Rh 0.000 0.000 0.000; Si 0.862 1.745 -1.097; H 1.645 2.777 -0.300; H 1.863 1.460 -2.206; H -0.094 2.663 -1.842"}}], "notes_on_the_results": {"doubts": ["In the reference determinant of B2GP-PLYP-D3(BJ), Rh(SiH3)⁻ is a mixture of spins (⟨S²⟩ is 1.18, against 0.75 for a pure doublet), which makes B2GP-PLYP-D3(BJ) less sure.", "The doublet of Rh lies too close to its quartet to be sure of its spin.", "In the reference determinant of CCSD(T), Rh(SiH3)⁺ at the neutral's structure is a mixture of spins (⟨S²⟩ is 1.04, against 0.75 for a pure doublet), which makes CCSD(T) and B2GP-PLYP-D3(BJ) less sure.", "In the reference determinant of B2GP-PLYP-D3(BJ), Rh(SiH3)⁻ at the neutral's structure is a mixture of spins (⟨S²⟩ is 1.35, against 0.75 for a pure doublet), which makes B2GP-PLYP-D3(BJ) less sure."]}, "run_times": ["search over shapes, conformers and spins, with the learned potential OrbMol-v2 (5 atoms): 18 s on 4 vCPUs (AMD EPYC).", "ωB97X-D3(BJ) relaxations of a neutral species, with its vibrations, and its single points in four functionals and with spin–orbit coupling, and its ions at that structure, its Hartree–Fock orbitals and its dipole in small fields, in PySCF, 3 runs (1 to 5 atoms): 38 to 422 s each on 4 vCPUs (AMD EPYC, Intel Xeon).", "CCSD(T) in a quadruple-zeta basis, in PySCF, 3 runs (5 atoms): 137 to 428 s each on 8 vCPUs (AMD EPYC, Intel Xeon).", "search over the ions' shapes, conformers and spins, with the learned potential OrbMol-v2, 2 runs (4 to 5 atoms): 14 to 19 s each on 4 vCPUs (AMD EPYC).", "ωB97X-D3(BJ) relaxations of a cation, with its vibrations, and its single points in four functionals and with spin–orbit coupling, in PySCF, 3 runs (1 to 5 atoms): 35 to 223 s each on 4 vCPUs (AMD EPYC).", "ωB97X-D3(BJ) relaxations of an anion, with its vibrations, and its single points in four functionals and with spin–orbit coupling, in PySCF, 3 runs (1 to 5 atoms): 55 to 477 s each on 4 vCPUs (AMD EPYC).", "CCSD(T) in a quadruple-zeta basis, in PySCF, 6 runs (1 to 4 atoms): 8 to 63 s each on 4 vCPUs (AMD EPYC)."]}